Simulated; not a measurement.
{"formula": "Li3YBi2Se6", "space_group": "C2/m", "property": "Bader charges", "method": {"name": "r²SCAN, with Bader's analysis of the density", "program": "our DFT code", "known_error": "In our tests on over 100 crystals, our DFT code's and VASP's mean charges of an element differed by 0.01 e in the median, and by about 0.3 e at most, in perchlorates, where our DFT code's match a calculation with all the electrons."}, "notes": ["A Bader charge is not an oxidation state: in a salt it's usually smaller, and in an alloy it also counts how the atoms share the space.", "Our own script averages the atoms' charges, and gives any maximum of the density on a bond between two like atoms of a non-metal or metalloid to those atoms.", "The values leave out spin–orbit coupling.", "The remaining notes are on the crystal's structure and ground state.", "Without spin–orbit coupling, the gap in r²SCAN of a compound of Pb, Bi or Po can be far wider than the real one, as it is in PbTe and Bi₂Te₃.", "With spin–orbit coupling a gap in r²SCAN is usually too narrow, so it needn't be nearer the real one than the gap without."], "structure": {"cell": {"a": 7.114, "b": 12.345, "c": 6.974, "beta": 109.79}, "sites": [["Li", "2a", 0, 0, 0], ["Li", "4g", 0, 0.3211, 0], ["Y", "2d", 0, 0.5, 0.5], ["Bi", "4h", 0, 0.1652, 0.5], ["Se", "4i", 0.2579, 0, 0.7581], ["Se", "8j", 0.2492, 0.3366, 0.7582]], "relaxed_in": "r²SCAN", "starting_structure": "a calculated one from the Alexandria database"}, "values": {"mean_charges_e": {"Li": 0.91, "Y": 1.97, "Bi": 1.19, "Se": -1.18}, "mean_basin_volumes_Å3": {"Li": 4.2, "Y": 15.3, "Bi": 22.9, "Se": 35.8}}, "ground_state": {"method": "r²SCAN", "program": "our DFT code", "energy_above_hull_meV_per_atom": 4, "magnetic_order": "none"}, "run_times": {"this_property": ["Our DFT code, r²SCAN single point with Bader charges (12 atoms, 135 k-points): 46 s on 4 vCPUs (Intel Xeon)."]}}